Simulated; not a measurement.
{"formula": "Sr4NiTaO8", "space_group": "Cmmm", "property": "relaxed structure and formation energy", "method": {"name": "r²SCAN+U (U = 2.4 eV on Ni)", "program": "dft", "known_error": "On oxides and halides with a U in our tests, it missed measured formation enthalpies by 0.03 eV per atom and volumes by 1% on average. Its competing phases and elements may have used any of our builds. Put on one zero, their energies agreed within 0.13 meV per atom in nine of ten, but about one magnetic run in fifty ended in another state."}, "notes": ["A learned potential took the relaxation's first steps, and DFT finished it. No distortion of lower symmetry was looked for, except any that an order of spins or orbitals brings, so the crystal may be unstable against one.", "The values with spin–orbit coupling rest on a further run, with no atom moved and the spins started along c. All the others leave it out.", "The hull is built from a list of measured and predicted phases of these elements, in the same method. Most of those were relaxed by a learned potential and then loosely by DFT, which in a few left the potential's cell as it was.", "The energies of the metals with a U, and of O₂, F₂ and Cl₂, each have a shift that is fitted to measured formation enthalpies.", "A label such as Sr1 counts that element's sites, in the structure's order.", "The formation energy is relative to fcc Sr (ferromagnetic in r²SCAN, unlike the real metal; the moments lower that metal by about 8 meV per Sr atom), Ni's fitted energy, bcc Ta and O₂'s fitted energy.", "Our list of phases has no other structure of this formula, so none was compared.", "In our tests on oxides, the gap in r²SCAN with a U missed measured ones by 0.5 eV on average, and was about as often too wide as too narrow.", "r²SCAN+U can choose the wrong magnetic order, or give one to a crystal that really has none."], "caution": "Some of these results are doubtful; see the notes after them.", "values": {"formation_energy_eV_per_atom": -2.904, "energy_above_hull_meV_per_atom": 0, "band_gap_eV": 0.35, "gap_is_direct": false, "least_direct_gap_eV": 0.74, "density_g_per_cm3": 6.18, "volume_Å3_per_atom": 13.79, "magnetic_order": "ferromagnetic", "kind_of_order_is_decided_in_this_method": false, "net_moment_μB_per_formula_unit": 1.0, "formation_energy_with_spin_orbit_eV_per_atom": -2.903, "band_gap_with_spin_orbit_eV": 0.36, "dimensions_of_bonding": 3, "is_polar": false, "nearest_neighbours_Å": {"Ni–O": 1.95, "Ta–O": 1.95, "Sr–O": 2.44}, "neighbours": {"Sr1 and Sr2": "9 O at 2.44 to 2.80 Å", "Ni": "6 O (2 at 1.95 and 4 at 1.98 Å) [NiO₆ octahedron]", "Ta": "6 O (4 at 1.95 and 2 at 2.02 Å) [TaO₆ octahedron]", "O1": "1 Ni at 1.95 Å and 5 Sr (1 at 2.47, 2 at 2.78 and 2 at 2.79 Å)", "O2": "1 Ta at 2.02 Å and 5 Sr (1 at 2.44, 2 at 2.78 and 2 at 2.80 Å)", "O3": "1 Ta at 1.95 Å, 1 Ni at 1.98 Å (Ta–O–Ni 180°) and 4 Sr (2 at 2.65 and 2 at 2.68 Å)"}, "shortest_distances_of_other_pairs_Å": {"Sr–Ni": 3.3, "Sr–Ta": 3.3, "Sr–Sr": 3.55, "Ni–Ta": 3.94}, "lowest_mixture_of_other_formulas": [{"formula": "Sr6Ta2O11", "space_group": "P1", "share_of_atoms": 0.543, "formation_energy_eV_per_atom": -3.305, "structure_is_by_analogy": true}, {"formula": "Sr3Ni2O6", "space_group": "R-3c", "share_of_atoms": 0.236, "formation_energy_eV_per_atom": -2.205, "structure_is_by_analogy": true}, {"formula": "Sr4Ni3O9", "space_group": "P321", "share_of_atoms": 0.114, "formation_energy_eV_per_atom": -2.105, "structure_is_from": "the Materials Project"}, {"formula": "Sr3NiTa2O9", "space_group": "P-3m1", "share_of_atoms": 0.107, "formation_energy_eV_per_atom": -3.141, "structure_is_from": "OQMD"}], "energy_above_that_mixture_meV_per_atom": -13}, "structure": {"cell": {"a": 5.574, "b": 12.463, "c": 5.556}, "sites": [["Sr", "4i", 0, 0.354, 0], ["Sr", "4j", 0, 0.1422, 0.5], ["Ni", "2a", 0, 0, 0], ["Ta", "2c", 0.5, 0, 0.5], ["O", "4i", 0, 0.1562, 0], ["O", "4j", 0, 0.3381, 0.5], ["O", "8o", 0.2524, 0, 0.2515]], "relaxed_in": "r²SCAN+U (U = 2.4 eV on Ni)", "before_relaxation": {"source": "a calculated one, made by putting other elements into a structure from the Materials Project or the Crystallography Open Database and relaxing it with the learned potential PET-OMat", "space_group": "Cmmm", "cell": {"a": 5.627, "b": 12.586, "c": 5.612}, "sites": [["Sr", "4i", 0, 0.3544, 0], ["Sr", "4j", 0, 0.1429, 0.5], ["Ni", "2a", 0, 0, 0], ["Ta", "2c", 0.5, 0, 0.5], ["O", "4i", 0, 0.1579, 0], ["O", "4j", 0, 0.338, 0.5], ["O", "8o", 0.2528, 0, 0.2517]]}}, "notes_on_the_results": {"notes": ["Another state ties with parallel spins, which are shown by convention.", "Through its 9 O, Sr1 shares faces with 5 Sr, 2 Ni and 2 Ta, edges with 4 Sr, and corners with 8 Sr and 1 Ni. Through its 9 O, Sr2 shares faces with 5 Sr, 2 Ni and 2 Ta, edges with 4 Sr, and corners with 8 Sr and 1 Ta. Through its 6 O, Ni shares faces with 8 Sr, and corners with 2 Sr and 4 Ta. Through its 6 O, Ta shares faces with 8 Sr, and corners with 2 Sr and 4 Ni.", "The relaxed crystal is itself among the listed phases, one built by analogy with a form of Sr₄FeTaO₈.", "The magnetic order is undecided, since the lowest states are too close to rank with confidence.", "Occupations of the d shells' natural orbitals, out of 1 for each spin, with U = 2.4 eV on Ni: Ni, majority 1.00 × 3, 0.99, 0.66 and minority 1.00 × 2, 0.99, 0.32, 0.20.", "The electrons with a U may settle in several states, and this is the lowest that a search found in this cell.", "The band gap is indirect, from the zone-boundary point k = (0, 0, 0.5) to Γ. Both edges of the gap belong to the majority spin. The least direct gap within one spin lies at the zone-boundary point k = (0, 0, 0.5). Here k is in the reciprocal axes of the conventional cell."]}, "run_times": {"relaxation_and_ground_state": ["The learned potential PET-OMat, first guess at the structure, which DFT may not use (14 atoms): 8 s on 4 vCPUs (AMD EPYC).", "r²SCAN+U single point, 11 runs (14 atoms): from 11 s (120 k-points, light settings) to 25 s (48 k-points, spin-polarised) on 4 vCPUs (AMD EPYC), summing to 3.3 min.", "r²SCAN+U single point, 9 runs (spin-polarised): from 13 s (28 atoms, 72 k-points, light settings) to 40 s (56 atoms, 36 k-points, light settings) on 16 vCPUs (AMD EPYC), summing to 3.1 min.", "r²SCAN+U search for the lowest filling of the orbitals, 3 runs (14 atoms, 3×3×3 k-mesh, spin-polarised, light settings): 13 to 50 s each on 4 vCPUs (AMD EPYC), summing to 91 s.", "r²SCAN+U relaxation (14 atoms, 120 k-points, spin-polarised, 5 steps): 16 s on 16 vCPUs (AMD EPYC).", "r²SCAN+U single point with band energies, 3 runs (14 atoms, 256 k-points, spin-polarised): from 16 s (bands at 34 k-points) to 26 s (bands at 128 k-points) on 16 vCPUs (AMD EPYC), summing to 61 s.", "r²SCAN+U single point with band energies (14 atoms, 64 k-points, bands at 11 k-points, spin-polarised): 22 s on 4 vCPUs (AMD EPYC).", "r²SCAN+U+SOC single point with band energies (14 atoms, 64 k-points, bands at 11 k-points): 16 s on 16 vCPUs (AMD EPYC).", "Together these used 95 vCPU-minutes."]}}